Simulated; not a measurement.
{"formula": "Ba2Pd6BiAs", "space_group": "R-3m", "property": "relaxed structure and formation energy", "method": {"name": "r²SCAN", "program": "our DFT code", "known_error": "On compounds other than oxides and halides in our tests, it missed measured formation enthalpies by 0.06 eV per atom and volumes by 1.6% on average. Its competing phases and elements may have used any of our builds. Put on one zero, their energies agreed within 0.13 meV per atom in nine of ten, but about one magnetic run in fifty ended in another state."}, "notes": ["A learned potential took the relaxation's first steps, and DFT finished it. No distortion of lower symmetry was looked for, except any that an order of spins or orbitals brings, so the crystal may be unstable against one.", "The values with spin–orbit coupling rest on a further run, with no atom moved. All the others leave it out. In our tests on six compounds, our DFT code and VASP differed by 0.01 eV per atom on average in the coupling's effect on the formation energy.", "The hull is built from a list of measured and predicted phases of these elements, in the same method. Most of those were relaxed by a learned potential and then loosely by DFT, which in a few left the potential's cell as it was.", "In our tests the cohesive energies of 22 transition metals missed by 0.4 eV per atom on average, and a compound carries its elements' errors in proportion.", "Without spin–orbit coupling, which lowers free atoms of Tl, Pb, Bi and Po, the cohesive energy is too high.", "The states at the Fermi level are averaged over about 0.1 eV.", "Our list of phases has no other structure of this formula, so none was compared."], "values": {"formation_energy_eV_per_atom": -0.612, "energy_above_hull_meV_per_atom": 62, "cohesive_energy_eV_per_atom": 3.99, "band_gap_eV": 0.0, "states_at_fermi_level_per_eV_per_atom": 0.53, "unenhanced_sommerfeld_coefficient_mJ_per_K2_per_mol_of_atoms": 1.26, "density_g_per_cm3": 8.4, "volume_Å3_per_atom": 23.66, "magnetic_order": "none", "formation_energy_with_spin_orbit_eV_per_atom": -0.597, "band_gap_with_spin_orbit_eV": 0.0, "states_at_fermi_level_with_spin_orbit_per_eV_per_atom": 0.53, "dimensions_of_bonding": 3, "is_polar": false, "nearest_neighbours_Å": {"Pd–As": 2.42, "Pd–Bi": 2.69, "Ba–Pd": 3.34}, "neighbours": {"Ba": "12 Pd (3 at 3.34, 6 at 3.57 and 3 at 3.85 Å), 1 As at 4.00 Å and 3 Bi at 4.01 Å [3 more As at 4.38 Å]", "Pd": "1 As at 2.42 Å, 1 Bi at 2.69 Å, 4 Pd (2 at 2.83 and 2 at 2.86 Å) and 4 Ba (1 at 3.34, 2 at 3.57 and 1 at 3.85 Å)", "Bi": "6 Pd at 2.69 Å and 6 Ba at 4.01 Å [icosahedron]", "As": "6 Pd at 2.42 Å and 2 Ba at 4.00 Å"}, "lowest_mixture_of_other_formulas": [{"formula": "BaPd3As", "space_group": "I4_1md", "share_of_atoms": 0.5, "formation_energy_eV_per_atom": -0.769, "structure_is_by_analogy": true}, {"formula": "BaPd3Bi", "space_group": "I4_1md", "share_of_atoms": 0.5, "formation_energy_eV_per_atom": -0.578, "structure_is_by_analogy": true}], "energy_above_that_mixture_meV_per_atom": 62}, "structure": {"cell": {"a": 6.729, "c": 18.097}, "sites": [["Ba", "6c", 0, 0, 0.2787], ["Pd", "18h", 0.1404, 0.8596, 0.1179], ["Bi", "3a", 0, 0, 0], ["As", "3b", 0, 0, 0.5]], "relaxed_in": "r²SCAN", "before_relaxation": {"source": "a calculated one from the Alexandria database", "space_group": "R-3m", "cell": {"a": 6.786, "c": 18.334}, "sites": [["Ba", "6c", 0, 0, 0.2782], ["Pd", "18h", 0.1407, 0.8593, 0.1174], ["Bi", "3a", 0, 0, 0], ["As", "3b", 0, 0, 0.5]]}}, "notes_on_the_results": {"notes": ["The formation energy is relative to bcc Ba, fcc Pd (ferromagnetic in r²SCAN, unlike the real metal; the moments lower that metal by about 10 meV per Pd atom), rhombohedral Bi and black As (not its usual form).", "No lower state came from starting with parallel spins."]}, "run_times": {"relaxation_and_ground_state": ["The learned potential PET-MAD, first guess at the structure, which DFT may not use (10 atoms): 11 s on 4 vCPUs (AMD EPYC).", "Our DFT code, r²SCAN single point, 5 runs (10 atoms): from 13 s (162 k-points, light settings) to 23 s (432 k-points) on 4 vCPUs (AMD EPYC), summing to 91 s.", "Our DFT code, r²SCAN relaxation (10 atoms, 196 k-points, 5 steps): 11 s on 16 vCPUs (AMD EPYC).", "Our DFT code, r²SCAN single point with band energies (10 atoms, 6×6×6 k-mesh, bands at 111 k-points): 14 s on 16 vCPUs (AMD EPYC).", "Our DFT code, r²SCAN single point with density of states (10 atoms, 108 k-points, 864-point k-mesh for the density of states): 13 s on 16 vCPUs (AMD EPYC).", "Our DFT code, r²SCAN+SOC single point with density of states (10 atoms, 108 k-points, 864-point k-mesh for the density of states): 29 s on 16 vCPUs (AMD EPYC).", "Together these used 25 vCPU-minutes."]}}